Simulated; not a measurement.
{"formula": "C3H3BrN2", "space_group": "P2_1/c", "property": "spin–orbit splittings at the band edges", "method": {"name": "r²SCAN with spin–orbit coupling", "program": "dft", "known_error": "In our tests on 11 semiconductors with no atom heavier than tellurium, r²SCAN's split-off energies were typically 5% under the measured ones (in Carrier and Wei, arXiv:cond-mat/0403409), while its gaps are usually too narrow, and its spin splittings have had only one test against measurement (Sakano et al., arXiv:1205.3005)."}, "notes": ["The bands, and so the gap, were made self-consistent with spin–orbit coupling, with no atom moved.", "The crystal has an inversion, which with time reversal keeps every level twofold, so no band's spins are split.", "Coordinates of k are in the reciprocal axes of the conventional cell.", "The remaining notes are on the crystal's structure and ground state.", "In a crystal of molecules, the gap in r²SCAN+rVV10 was typically 35 to 45% narrower than by G₀W₀ in our tests."], "values": {"r²SCAN_gap_without_the_coupling_eV": 4.35, "r²SCAN_gap_with_the_coupling_eV": 4.34, "valence_top_at": "Γ", "conduction_bottom_at": "zone-boundary point k = (0.5, 0, 0)", "valence_spin_splitting_meV": 0, "valence_spin_splitting_coefficient_α_eV_Å": 0, "conduction_spin_splitting_meV": 0, "conduction_spin_splitting_coefficient_α_eV_Å": 0}, "structure": {"cell": {"a": 3.807, "b": 12.314, "c": 9.811, "beta": 107.21}, "sites": [["C", "4e", -0.0014, 0.2228, 0.0704], ["C", "4e", 0.2253, 0.1259, 0.5141], ["C", "4e", 0.2389, 0.1265, 0.6551], ["H", "4e", 0.0442, 0.2502, 0.3586], ["H", "4e", 0.1273, 0.6436, 0.4415], ["H", "4e", 0.3112, 0.0681, 0.4482], ["N", "4e", 0.0696, 0.2232, 0.4622], ["N", "4e", 0.098, 0.22, 0.6905], ["Br", "4e", 0.4422, 0.0188, 0.791]], "relaxed_in": "r²SCAN+rVV10", "starting_structure": "a measured one from the Crystallography Open Database"}, "ground_state": {"method": "r²SCAN+rVV10", "program": "dft", "energy_above_hull_meV_per_atom": 301, "magnetic_order": "none"}, "notes_on_the_results": {"notes": ["Without the coupling, neither edge is a threefold level that lies clear of the other bands, so no split-off energy is given.", "The remaining notes are on the crystal's structure and ground state.", "Its volume ends 6% smaller than in the measured structure from which it began. The calculation leaves out thermal and zero-point expansion."]}, "run_times": {"this_property": ["r²SCAN single point (36 atoms, 20 k-points): 21 s on 4 vCPUs (Intel Xeon).", "r²SCAN single point (36 atoms, 84 k-points): 7 s on 16 vCPUs (AMD EPYC).", "r²SCAN single point with band energies, 3 runs (36 atoms, 20 k-points): from 4 s (bands at 10 k-points) to 11 s (bands at 80 k-points) on 16 vCPUs (AMD EPYC), summing to 22 s.", "r²SCAN+SOC single point with band energies (36 atoms, 20 k-points, with a search for the band edges over many further k-points): 14 s on 16 vCPUs (AMD EPYC).", "Together these used 13 vCPU-minutes."]}}